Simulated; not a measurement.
{"formula": "Ni2NbAl", "space_group": "Fm-3m", "property": "a structure, formation energy and energy above competing phases from up to four learned potentials", "method": {"name": "a look by learned potentials, starting from the crystal as relaxed in r²SCAN", "program": "UPET 0.3.1; MACE 0.3.16; ASE 3.30", "run_in": "the learned potential PET-OMATPES", "as_run": ["Learned potentials relaxed the crystal again, with its symmetry kept, so the structure and all values here come from their relaxations and not from DFT's. They give no moments and no gap. This is PET-OMATPES's structure."], "in_general": "Up to four learned potentials, and not DFT, relax the crystal, its elements and its likeliest competing phases: PET-MAD 1.6 and PET-OMATPES, which learned r²SCAN, and PET-OMat and MACE-MPA-0, which learned PBE. The first that suits it gives the values. None has dispersion or tells magnetic orders apart. For nine in ten dense, nonmagnetic crystals, volume was within 1% of r²SCAN's, and energy above competing phases within 25 meV per atom. ASE relaxes each structure, and our own scripts compare their energies. A gas is taken as a solid, with a fixed correction to r²SCAN's gas in the potentials that learned that functional."}, "notes": ["potential | learned from | space group | volume (Å³ per atom) | formation energy (eV per atom) | height above the lowest mixture (meV per atom) | height above the formula's lowest other listed structure (meV per atom)", "Fixed settings of the potentials' relaxations of a crystal and its competing phases, unless a run says otherwise: BFGS moves the atoms and the cell together, in steps of up to 0.15 Å, until the forces are under 0.003 eV/Å or ten energies in a row lie within 0.04 meV per atom. It stops after 300 steps, or fewer in a cell of over 20 atoms, and has then settled only if its energy moved by under 2 meV per atom in the last fifth of those steps."], "caution": "Some of these results are doubtful; see the notes after them.", "structure": {"cell": {"a": 5.948}, "sites": [["Ni", "8c", 0.25, 0.25, 0.25], ["Nb", "4a", 0, 0, 0], ["Al", "4b", 0.5, 0.5, 0.5]], "relaxed_in": "r²SCAN", "starting_structure": "a calculated one from the Materials Project"}, "values": {"volume_in_a_learned_potential_at_its_own_relaxed_structure_in_Å³_per_atom": 13.23, "formation_energy_in_a_learned_potential_at_its_own_relaxed_structures_in_eV_per_atom": -0.439, "energy_above_competing_phases_in_a_learned_potential_at_its_own_relaxed_structures_in_meV_per_atom": 20}, "notes_on_the_results": {"notes": ["Learned potentials relaxed the crystal again, with its symmetry kept, so the structure and all values here come from their relaxations and not from DFT's. They give no moments and no gap. This is PET-OMATPES's structure.", "Relaxed Ni₂NbAl: space group Fm-3m, 4 atoms in the primitive cell, 13.23 Å³ per atom, 7.45 g/cm³", "{\"group\": \"Fm-3m\", \"cell\": {\"a\": 5.959}, \"sites\": [[\"Ni\", \"8c\", 0.25, 0.25, 0.25], [\"Nb\", \"4a\", 0, 0, 0], [\"Al\", \"4b\", 0.5, 0.5, 0.5]]}", "Neighbours: Ni has 4 Nb at 2.58 Å, 4 Al at 2.58 Å and 6 Ni at 2.98 Å. Nb has 8 Ni at 2.58 Å and 6 Al at 2.98 Å. Al has 8 Ni at 2.58 Å and 6 Nb at 2.98 Å.", "PET-OMATPES | r²SCAN | Fm-3m | 13.23 | −0.439 | 9 | 20", "PET-OMat | PBE | Fm-3m | 13.43 | −0.434 | 8 | 28", "MACE-MPA-0 | PBE | Fm-3m | 13.48 | −0.421 | 30 | 77", "Each potential's energies are on its own scale. It relaxed the elements too, and the listed phases that were likeliest to compete: 16 compounds of other formulas and one other structure of this formula. In PET-OMATPES the energy above these competing phases is 20 meV per atom, which is the height above the lowest other listed structure.", "PET-MAD is left out, since it learned from calculations without spin. Given the above, the following numbers count as no result, and can be far off. PET-MAD gave a volume of 13.13 Å³ per atom, a formation energy of −0.509 eV per atom, a height of 11 meV per atom above the lowest mixture and a height of 49 meV per atom above the formula's lowest other listed structure.", "In each potential, the lowest mixture is 50% NbNiAl (from Alexandria, space group Imma), 33% NbNi₃ (from the Materials Project, space group Pmmn) and 17% NiAl (from the Materials Project, space group Pm-3m), by atoms. In each potential, the formula's lowest other listed structure is Ni₂NbAl (from Alexandria, space group P6_3/mmc).", "The two that learned PBE differ by over 40 meV per atom in a height, although their atoms are arranged alike, so at least one of them is far off here.", "Relaxing the crystal took 2 steps in PET-OMATPES (from PET-OMat's result), 3 steps in PET-OMat and 3 steps in MACE-MPA-0."]}, "run_times": {"this_calculation": ["The learned potentials MACE-MPA-0, PET-MAD, PET-OMat and PET-OMATPES, relaxation in each, 23 runs: from 16 s (1 atom) to 36 s (39 atoms) on 4 vCPUs, summing to 9.0 min."]}}